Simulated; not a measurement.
{"material": "amorphous B₅₅Ge₂₃P₂₂ oxide", "family": "silicate glasses and oxynitrides", "design": {"base": "B", "second": "Ge", "second_percent": 23, "third": "P", "third_percent": 22, "fourth": null, "fourth_percent": 0, "nitrogen": 0}, "nominal_atomic_percent": {"B": 19.4, "Ge": 8.11, "O": 64.73, "P": 7.76}, "method": "One cell of this glass, which learned potentials quenched from the melt and DFT then relaxed. One cell's values scatter about the glass's. Springs kept the hot anions from pairing. So fast a quench leaves more disorder than a real glass has, and the composition may really crystallise or unmix. VASP then calculated the cells in r²SCAN+rVV10 at one k-point, without spin. A cell counts as relaxed if no force is over 0.15 eV/Å. A learned potential proposes how the ions follow a strain or a field, and directions in which it slides are pinned. That can leave one cell's modulus a fifth too high. The moduli are Voigt's averages, an upper bound. Neighbours are counted within 1.32 times the cation's usual distance to its three nearest anions, and their means are over the cations. The mean bond length averages each kind of bond's median. The formation energy is from the elements' crystals and molecules, whose runs had their own cutoff and k-meshes, with no correction. The electrons' responses are plain r²SCAN's. The spectrum is of independent electrons on a finer mesh, with the empty bands raised by HSE06's shift. Tauc's line is fitted where α is 30,000 to 200,000 per cm, and no gap is given where it ends well below the cells' lowest transitions. The index is at 633 nm, from ε∞ in a finite field, with that spectrum's dispersion.", "check_against_measurements": {"summary": "Against measurements on dense films and bulk glasses of oxides and oxynitrides, this method's mean error, and its root-mean-square error in a change, were: density 1% low and 5% (45 cases); Young's modulus 18% low and 21% (29 cases); index 1% high and 3% (34 cases); dielectric constant κ 3% low and 37% (76 cases); Tauc gap 13% low and 23% (31 cases, and 1 with no value). Over amorphous materials of all sorts, they were 1% high and 2% for 50 bond lengths, and 1% high and 13% for 53 coordination numbers. No formation energy or thermal conductivity was compared.", "properties": {"density": {"bar": "met", "least_change_taken_as_resolved": "12%"}, "Young's modulus": {"bar": "missed, with an error in a change of 21% (23% among films), against a bar of 11% and 64% for predicting no change", "least_change_taken_as_resolved": "26%"}, "refractive index": {"bar": "missed, with an error in a change of 4.1% among films, against a bar of 3.5% and 19% for predicting no change", "least_change_taken_as_resolved": "7%"}, "dielectric constant κ": {"bar": "missed, with an error in a change of 37% (45% among films), against a bar of 15% and 90% for predicting no change", "least_change_taken_as_resolved": "57%"}, "Tauc gap": {"bar": "missed, with an error in a change of 23%, against a bar of 9% and 39% for predicting no change", "least_change_taken_as_resolved": "26%"}, "mean bond length": {"bar": "missed, with an error in a change of 2.7% among films, against a bar of 2% and 22% for predicting no change", "least_change_taken_as_resolved": "4%"}, "mean coordination number": {"bar": "missed, with an error in a change of 13% (15% among films), against a bar of 10% and 69% for predicting no change", "least_change_taken_as_resolved": "17%"}}}, "atoms_in_the_cell": {"B": 20, "Ge": 8, "O": 66, "P": 8}, "density_g_per_cm3": 2.498, "youngs_modulus_gpa": 35.136, "mean_coordination": 3.611, "mean_bond_length_angstrom": 1.528, "formation_energy_ev_per_atom": -2.238, "static_dielectric_constant": 4.453, "refractive_index": 1.512, "tauc_gap_ev": 5.49, "bulk_modulus_gpa": 21.039, "shear_modulus_gpa": 14.38, "electronic_dielectric_constant": 2.256, "hse06_gap_between_levels_at_gamma_ev": 4.864, "failures": [], "structure_from_the_learned_potential": {"cubic_cell_side_angstrom": 11.16, "positions_angstrom": {"B": [[5.025, 3.671, 4.99], [5.108, 4.837, 0.412], [6.071, 7.015, 0.913], [7.193, 4.196, 1.59], [2.761, 4.091, 5.407], [6.567, 8.389, 1.96], [3.23, 1.013, 7.344], [0.355, 7.209, 1.049], [1.084, 7.162, 4.779], [10.254, 3.989, 10.673], [0.823, 2.811, 4.264], [1.709, 0.449, 3.858], [7.122, 3.297, 3.811], [0.217, 10.436, 9.351], [3.604, 8.918, 1.032], [9.541, 10.986, 4.963], [2.32, 7.444, 2.628], [7.632, 1.313, 5.408], [7.953, 10.979, 8.609], [2.179, 2.139, 9.433]], "Ge": [[6.353, 1.231, 10.207], [9.581, 5.418, 1.72], [1.71, 8.488, 10.203], [3.676, 2.63, 0.358], [9.244, 8.614, 8.228], [5.814, 10.732, 1.565], [0.603, 0.335, 6.932], [9.544, 4.688, 7.92]], "O": [[4.818, 1.479, 10.972], [8.236, 0.183, 4.983], [6.68, 11.095, 9.044], [6.586, 9.551, 2.632], [6.43, 8.309, 0.55], [5.931, 3.98, 1.102], [1.347, 10.195, 10.094], [5.383, 6.133, 0.185], [5.793, 2.34, 8.631], [0.367, 5.796, 4.756], [8.379, 10.082, 7.726], [1.829, 7.892, 8.523], [0.485, 2.362, 6.758], [7.669, 2.507, 10.279], [7.956, 5.37, 8.088], [6.926, 1.251, 6.616], [10.762, 3.443, 4.306], [2.192, 2.095, 10.792], [7.683, 3.377, 2.563], [2.304, 0.579, 6.463], [0.441, 7.543, 10.891], [4.43, 2.303, 4.487], [9.044, 2.939, 8.099], [2.214, 7.217, 3.956], [10.391, 9.52, 9.317], [1.266, 10.357, 4.179], [1.459, 3.212, 8.922], [5.996, 6.863, 8.389], [3.513, 2.51, 2.122], [10.368, 0.314, 5.92], [8.124, 7.643, 7.018], [0.92, 9.645, 6.956], [7.972, 5.181, 1.062], [1.547, 7.32, 6.173], [3.953, 4.58, 5.084], [6.95, 0.285, 0.487], [6.359, 7.059, 2.305], [3.233, 8.372, 10.99], [10.133, 2.589, 10.352], [0.061, 8.182, 4.459], [10.645, 7.67, 7.505], [10.001, 4.901, 9.729], [2.394, 4.052, 6.772], [10.54, 4.227, 0.836], [3.326, 8.302, 2.22], [4.278, 10.12, 1.026], [3.928, 4.303, 11.117], [0.268, 0.477, 8.634], [10.225, 6.981, 1.517], [1.97, 3.483, 4.486], [2.985, 1.395, 8.634], [0.33, 9.278, 2.13], [9.39, 5.283, 3.501], [9.928, 10.179, 3.912], [5.382, 0.891, 2.729], [4.527, 1.032, 6.877], [7.705, 2.444, 4.7], [9.43, 4.822, 5.947], [1.464, 6.823, 1.753], [3.045, 0.498, 3.508], [5.498, 3.32, 6.374], [0.846, 1.501, 3.86], [8.935, 0.716, 9.148], [6.045, 4.05, 4.108], [8.345, 7.553, 9.366], [0.171, 4.756, 7.547]], "P": [[4.111, 1.585, 3.21], [0.111, 9.444, 3.573], [5.693, 2.041, 7.163], [10.298, 4.91, 4.699], [0.937, 8.158, 7.285], [8.939, 2.207, 9.454], [7.44, 6.881, 8.197], [1.095, 3.548, 7.454]]}}, "structure_relaxed_by_dft": {"cubic_cell_side_angstrom": 11.178, "positions_angstrom": {"B": [[5.048, 3.691, 4.999], [5.104, 4.823, 0.432], [6.09, 7.019, 0.947], [7.211, 4.178, 1.578], [2.78, 4.104, 5.421], [6.596, 8.411, 1.974], [3.228, 1.004, 7.345], [0.348, 7.216, 1.041], [1.08, 7.178, 4.784], [10.28, 3.992, 10.693], [0.839, 2.834, 4.274], [1.717, 0.455, 3.873], [7.147, 3.292, 3.816], [0.203, 10.47, 9.37], [3.605, 8.946, 1.024], [9.557, 11.0, 4.967], [2.321, 7.444, 2.619], [7.641, 1.303, 5.421], [7.968, 11.0, 8.619], [2.17, 2.125, 9.44]], "Ge": [[6.361, 1.248, 10.212], [9.592, 5.418, 1.727], [1.698, 8.521, 10.215], [3.665, 2.61, 0.358], [9.256, 8.626, 8.237], [5.824, 10.765, 1.559], [0.596, 0.345, 6.937], [9.578, 4.704, 7.934]], "O": [[4.812, 1.466, 10.977], [8.25, 0.17, 5.007], [6.699, 11.11, 9.07], [6.608, 9.585, 2.627], [6.412, 8.32, 0.561], [5.955, 3.951, 1.075], [1.326, 10.228, 10.132], [5.359, 6.134, 0.263], [5.8, 2.329, 8.638], [0.357, 5.816, 4.769], [8.398, 10.103, 7.733], [1.817, 7.928, 8.53], [0.496, 2.365, 6.764], [7.686, 2.522, 10.282], [7.99, 5.389, 8.121], [6.93, 1.251, 6.63], [10.794, 3.47, 4.307], [2.181, 2.078, 10.803], [7.704, 3.372, 2.563], [2.301, 0.562, 6.462], [0.435, 7.566, 10.903], [4.443, 2.32, 4.481], [9.071, 2.954, 8.115], [2.206, 7.223, 3.95], [10.408, 9.538, 9.319], [1.257, 10.379, 4.173], [1.459, 3.21, 8.929], [6.017, 6.86, 8.457], [3.502, 2.483, 2.125], [10.389, 0.331, 5.909], [8.119, 7.654, 7.052], [0.876, 9.66, 6.958], [7.987, 5.18, 1.061], [1.54, 7.348, 6.182], [3.975, 4.596, 5.1], [6.959, 0.314, 0.487], [6.439, 7.073, 2.329], [3.236, 8.432, 10.982], [10.143, 2.587, 10.372], [0.062, 8.205, 4.466], [10.657, 7.671, 7.518], [10.055, 4.899, 9.736], [2.411, 4.038, 6.788], [10.559, 4.234, 0.842], [3.335, 8.298, 2.201], [4.275, 10.155, 1.045], [3.921, 4.291, 11.157], [0.27, 0.488, 8.643], [10.235, 6.983, 1.509], [1.98, 3.515, 4.499], [2.972, 1.384, 8.633], [0.336, 9.276, 2.138], [9.407, 5.298, 3.511], [9.945, 10.186, 3.918], [5.384, 0.892, 2.736], [4.527, 1.05, 6.879], [7.722, 2.429, 4.702], [9.455, 4.828, 5.954], [1.459, 6.824, 1.745], [3.058, 0.499, 3.54], [5.516, 3.319, 6.382], [0.866, 1.518, 3.884], [8.951, 0.732, 9.145], [6.074, 4.056, 4.115], [8.364, 7.577, 9.396], [0.189, 4.76, 7.538]], "P": [[4.117, 1.582, 3.223], [0.11, 9.46, 3.577], [5.697, 2.042, 7.169], [10.315, 4.924, 4.706], [0.923, 8.179, 7.291], [8.957, 2.216, 9.464], [7.454, 6.89, 8.24], [1.107, 3.551, 7.464]]}}, "run_times": ["melt and quench on the learned potential PET-MAD-S 1.6 (with VASP's single points, to correct its pressure), 6 runs (97 to 102 atoms): 5,981 to 10,364 s each on 4 vCPUs (AMD EPYC).", "r²SCAN+rVV10 relaxation in VASP, 6 runs (97 to 102 atoms): 617 to 793 s each on 16 vCPUs (AMD EPYC, Intel Xeon).", "r²SCAN response to a field in VASP, 4 runs (99 to 102 atoms): 956 to 2,365 s each on 16 vCPUs (AMD EPYC, Intel Xeon).", "r²SCAN response to a field in VASP (again, by damped steps, as the Born charges had missed their sum rule), 2 runs (99 to 102 atoms): 1,009 to 2,531 s each on 16 vCPUs (AMD EPYC, Intel Xeon).", "r²SCAN+rVV10 force constants in VASP, 4 runs (99 to 102 atoms): 954 to 1,772 s each on 16 vCPUs (AMD EPYC, Intel Xeon).", "r²SCAN+rVV10 elastic constants in VASP, 4 runs (97 to 102 atoms): 1,712 to 2,272 s each on 16 vCPUs (AMD EPYC).", "HSE06 levels in VASP, 4 runs (99 to 102 atoms): 181 to 238 s each on 16 vCPUs (AMD EPYC).", "r²SCAN optical spectrum in VASP, 4 runs (99 to 102 atoms): 551 to 906 s each on 16 vCPUs (AMD EPYC, Intel Xeon).", "r²SCAN+rVV10 elastic constants in VASP, with no result, 2 runs: 1,941 to 3,037 s each on 16 vCPUs (AMD EPYC)."]}